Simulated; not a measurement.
{"formula": "Rb4YAc3Se8", "space_group": "R-3m", "property": "orbital make-up of the electronic states", "method": {"name": "r²SCAN+rVV10, with Löwdin's projections of the states", "program": "our DFT code", "known_error": "In our tests on 61 crystals, our DFT code and VASP agreed within 0.05 eV on a centre and 1 point on a share nine times in ten, but another choice of orbitals often changes a share by 10 to 60% of itself, and typically moves a centre by 0.1 eV, or by 0.3 for an early metal's d and 0.7 for a metal's p."}, "notes": ["Our DFT code projects the states on free atoms' orbitals, made orthogonal by Löwdin's method, and our own script averages over energy, so counts and shares are approximate.", "A shell's centre is the mean energy of the middle 80% of its filled states, over all its element's atoms, and its marks are the means around their 10% and 90% points. Its count includes its share of the bonds, so a formally empty shell has one too.", "Energies are from the valence-band top, and states are counted down to −12 eV, or −17 for Rb 4p, Y 4d, Ac 6d and Se 4p. A shell may have gaps between its marks, so its centre is a mean and needn't be a level. Weight in a distant band can pull a mark far out, and the centre too.", "The shares of the highest filled and the lowest empty state are means over any states that are degenerate with them. Those within 0.3 eV can differ, since a flatter band nearby can outweigh that state.", "The rest of the states lies in shells that aren't named, such as most elements' outer s, or in no orbital, as between the atoms. Most metals' empty p shells aren't projected on, so their neighbours' counts and shares take in part of that weight.", "The d shells of Y and Ac are wide enough to take in part of the neighbours' states, so their weight in the filled states can be too high.", "The f shell of Ac is empty in the free atom, so its count is mixed in from other states, and its weight in the filled states depends much on the projection.", "These states are calculated without spin–orbit coupling, which would split Rb 4p and Se 4p.", "The remaining notes are on the crystal's structure and ground state.", "The gap in r²SCAN+rVV10 is typically 20 to 30% too narrow, by our tests.", "With spin–orbit coupling a gap in r²SCAN+rVV10 is usually too narrow, so it needn't be nearer the real one than the gap without."], "structure": {"cell": {"a": 8.975, "c": 23.735}, "sites": [["Rb", "3a", 0, 0, 0], ["Rb", "9e", 0.5, 0, 0], ["Y", "3b", 0, 0, 0.5], ["Ac", "9d", 0.5, 0, 0.5], ["Se", "6c", 0, 0, 0.2381], ["Se", "18h", 0.1581, 0.8419, 0.5683]], "relaxed_in": "r²SCAN+rVV10", "starting_structure": "a calculated one from the Alexandria database"}, "values": {"filled_shells": {"Rb 4p": {"electrons_per_atom": 6.0, "centre_eV": -10.07, "lower_mark_eV": -10.7, "upper_mark_eV": -9.8}, "Y 4d": {"electrons_per_atom": 1.6, "centre_eV": null, "lower_mark_eV": null, "upper_mark_eV": -0.8}, "Ac 6d": {"electrons_per_atom": 1.8, "centre_eV": null, "lower_mark_eV": null, "upper_mark_eV": -0.7}, "Ac 5f": {"electrons_per_atom": 0.5, "centre_eV": -1.9, "lower_mark_eV": -10.7, "upper_mark_eV": -0.2}, "Se 4p": {"electrons_per_atom": 4.8, "centre_eV": -1.02, "lower_mark_eV": -2.0, "upper_mark_eV": -0.3}}, "shares_within_0.3_eV_of_the_valence_band_top_percent": {"Se 4p": 90, "Ac 5f": 5, "Ac 6d": 2, "the rest": 3}, "shares_within_0.3_eV_of_the_conduction_band_bottom_percent": {"Ac 6d": 53, "Y 4d": 21, "Se 4p": 8, "Ac 5f": 1, "the rest": 17}, "shares_of_the_highest_filled_state_percent": {"Se 4p": 90, "Ac 5f": 8, "the rest": 2}, "shares_of_the_lowest_empty_state_percent": {"Ac 6d": 53, "Y 4d": 23, "Se 4p": 8, "the rest": 16}}, "ground_state": {"method": "r²SCAN+rVV10", "program": "our DFT code", "energy_above_hull_meV_per_atom": 16, "magnetic_order": "none"}, "notes_on_the_results": {"notes": ["Part of Y 4d lies far down, among the s bands, which pull its lower mark down to −9.6 eV, and can pull its centre too, which comes out at −1.97 eV, so neither is given as a value.", "Part of Ac 6d lies far down, among the s bands, which pull its lower mark down to −11.2 eV, and can pull its centre too, which comes out at −2.68 eV, so neither is given as a value.", "The highest energy at which Rb 4p holds most of the states is −9.58 eV, and the next band begins 6.95 eV above that."]}, "run_times": {"this_property": ["Our DFT code, r²SCAN+rVV10 single point with density of states (16 atoms, 4×4×4 k-mesh, 8×8×8 k-mesh for the density of states): 66 s on 16 vCPUs (Intel Xeon)."]}}